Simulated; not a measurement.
{"formula": "YNi6Ga4", "space_group": "P-6m2", "property": "plasma frequency and Fermi velocity", "method": {"name": "r²SCAN", "program": "The DFT code and BoltzTraP2 26.3.1", "known_error": "In our tests on 28 metals, its plasma frequencies missed the measured ones by 13% in the median and were mostly too high, most of all in the magnets Fe and FeSn, at 1.7 and 2.6 times the measured."}, "notes": ["BoltzTraP2 interpolated the bands from 312 irreducible k-points. The sums over the Fermi surface are at 300 K, without spin–orbit coupling. The plasma frequency is Drude's, unscreened. All electrons are taken to have one mean free path λ, which isn't calculated. Correlations that make electrons heavier are left out."], "structure": {"cell": {"a": 6.753, "c": 3.764}, "sites": [["Y", "1a", 0, 0, 0], ["Ni", "3j", 0.5347, 0.4653, 0], ["Ni", "3k", 0.207, 0.793, 0.5], ["Ga", "1c", "1/3", "2/3", 0], ["Ga", "3k", 0.8012, 0.1988, 0.5]], "relaxed_in": "r²SCAN", "starting_structure": "a calculated one from the Alexandria database"}, "values": {"plasma_frequency_eV": 3.57, "rms_fermi_velocity_1e5_m_per_s": 3.24, "resistivity_times_mean_free_path_1e-16_ohm_m2": 14.0, "lowest_plasma_frequency_eV": 3.5, "highest_plasma_frequency_eV": 3.72, "resistivity_times_mean_free_path_along_best_axis_1e-16_ohm_m2": 12.5, "resistivity_times_mean_free_path_along_worst_axis_1e-16_ohm_m2": 14.9}, "ground_state": {"method": "r²SCAN", "program": "dft", "energy_above_hull_meV_per_atom": 42, "magnetic_order": "none"}, "notes_on_the_results": {"notes": ["The plasma frequency is 3.50 eV in the ab plane and 3.72 along c, with a root mean square of 3.57. On their own k-mesh, these sums have 0.63 states per eV and atom at the Fermi level.", "The resistivity times λ is 14.9 × 10⁻¹⁶ Ω m² in the ab plane and 12.5 along c, with a harmonic mean of 14.0."]}, "run_times": {"this_property": ["r²SCAN single point with band energies (11 atoms, 396 k-points, bands at 56 k-points): 26 s on 4 vCPUs (AMD EPYC).", "r²SCAN single point with band energies, 4 runs (11 atoms, 396 k-points): from 13 s (bands at 140 k-points) to 26 s (bands at 320 k-points) on 16 vCPUs (AMD EPYC), summing to 86 s.", "BoltzTraP2, band interpolation and Boltzmann transport, 3 runs (11 atoms, 5 bands): from 4 s (56 irreducible k-points) to 6 s (312 irreducible k-points) on 4 vCPUs (AMD EPYC), summing to 14 s.", "Together these used 26 vCPU-minutes."]}}